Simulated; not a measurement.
{"formula": "FeIn2TiO6", "space_group": "P1", "property": "electric field gradients and quadrupole couplings", "method": {"name": "r²SCAN+U (U = 2.5 eV on Fe and 1.4 eV on Ti)", "program": "dft", "known_error": "In our tests on 74 crystals, none a known magnet or with a U, 83 quadrupole couplings lay typically 10% from the measured ones, but small ones can be far off, and in four salts with nearly degenerate d orbitals Fe's Mössbauer splittings were mostly 1.6 to 3 times too large."}, "notes": ["The gradients are for atoms at rest. Vzz is the tensor's principal value of largest size. A coupling is the size of eQVzz/h, for the isotope's tabulated quadrupole moment Q (Stone, IAEA, INDC(NDS)-0833, 2021). A site's number counts its element's sites in the structure's order.", "Spin–orbit coupling is left out, which can move the gradients at and beside In. In our tests it moved some heavy elements' by next to nothing, and Bi's in Bi₂Se₃ by over half.", "The gradients are those of the magnetic state, whose order, uneven filling of the orbitals or slight distortion can give a site a gradient or an asymmetry that the structure's symmetry forbids. Where it makes a site's atoms differ, the largest is given. An NQR line leaves out the hyperfine field of that order, which would split it.", "The remaining notes are on the crystal's structure and ground state.", "In our tests on oxides, the gap in r²SCAN with a U missed measured ones by 0.5 eV on average, and was about as often too wide as too narrow.", "r²SCAN+U can choose the wrong magnetic order, or give one to a crystal that really has none."], "caution": "Some of these results are doubtful; see the notes after them.", "structure": {"cell": {"a": 5.312, "b": 5.335, "c": 5.616, "alpha": 91.2, "beta": 117.44, "gamma": 119.47}, "sites": [["Fe", "1a", 0, 0, 0], ["In", "1a", 0.4329, 0.714, 0.1531], ["In", "1a", 0.4328, 0.214, 0.6541], ["Ti", "1a", 0.0067, 0.5009, 0.5163], ["O", "1a", 0.1839, 0.7734, 0.3347], ["O", "1a", 0.1925, 0.8881, 0.8177], ["O", "1a", 0.4959, 0.6149, 0.8104], ["O", "1a", 0.5534, 0.4082, 0.332], ["O", "1a", 0.9224, 0.1402, 0.3225], ["O", "1a", 0.9236, 0.31, 0.8089]], "relaxed_in": "r²SCAN+U (U = 2.5 eV on Fe and 1.4 eV on Ti)", "starting_structure": "a calculated one from the Alexandria database"}, "values": {"sites": {"Fe": {"Vzz_1e21_V_per_m2": 16.8, "asymmetry": 0.14}, "In1": {"Vzz_1e21_V_per_m2": -3.03, "asymmetry": 0.97, "isotope": "115In", "quadrupole_coupling_size_MHz": 56.5, "highest_NQR_line_MHz": 8.66}, "In2": {"Vzz_1e21_V_per_m2": 8.92, "asymmetry": 0.1, "Vzz_axis": "at 70° to its shortest bond (to O)", "isotope": "115In", "quadrupole_coupling_size_MHz": 167, "highest_NQR_line_MHz": 27.7}, "Ti": {"Vzz_1e21_V_per_m2": 2.22, "asymmetry": 0.47, "isotope": "49Ti", "quadrupole_coupling_size_MHz": 13.3, "highest_NQR_line_MHz": 2.77}, "O1": {"Vzz_1e21_V_per_m2": 3.87, "asymmetry": 0.55, "isotope": "17O", "quadrupole_coupling_size_MHz": 2.39, "highest_NQR_line_MHz": 0.681}, "O2": {"Vzz_1e21_V_per_m2": -3.44, "asymmetry": 0.82, "isotope": "17O", "quadrupole_coupling_size_MHz": 2.13, "highest_NQR_line_MHz": 0.581}, "O3": {"Vzz_1e21_V_per_m2": -3.44, "asymmetry": 0.98, "isotope": "17O", "quadrupole_coupling_size_MHz": 2.13, "highest_NQR_line_MHz": 0.566}, "O4": {"Vzz_1e21_V_per_m2": 3.7, "asymmetry": 0.62, "isotope": "17O", "quadrupole_coupling_size_MHz": 2.29, "highest_NQR_line_MHz": 0.645}, "O5": {"Vzz_1e21_V_per_m2": 3.23, "asymmetry": 0.76, "isotope": "17O", "quadrupole_coupling_size_MHz": 2.0, "highest_NQR_line_MHz": 0.551}, "O6": {"Vzz_1e21_V_per_m2": -3.34, "asymmetry": 0.82, "isotope": "17O", "quadrupole_coupling_size_MHz": 2.07, "highest_NQR_line_MHz": 0.563}}}, "ground_state": {"method": "r²SCAN+U", "program": "dft", "energy_above_hull_meV_per_atom": 52, "magnetic_order": "antiferromagnetic"}, "notes_on_the_results": {"notes": ["By Löwdin's projections, In1's p orbital along the axis of Vzz holds 0.41 electrons, and the two across it 0.40 each on average; In2's p orbital along the axis of Vzz holds 0.39 electrons, and the two across it 0.41 each on average. These counts move charge from anions to cations, so they compare only between sites with like neighbours, and to about 0.03 electron. In our tests an imbalance of under 0.2 electron followed the gradient poorly.", "Where the asymmetry is near 1, Vzz's sign and axis say little.", "The remaining notes are on the crystal's structure and ground state.", "The electrons with a U may settle in several states, and this is the lowest that a search found in this cell."]}, "run_times": {"this_property": ["r²SCAN+U single point with electric field gradients (20 atoms, 196 k-points, spin-polarised): 81 s on 16 vCPUs (AMD EPYC).", "r²SCAN+U single point (20 atoms, 196 k-points, spin-polarised): 2.0 min on 16 vCPUs (AMD EPYC).", "Together these used 54 vCPU-minutes."]}}